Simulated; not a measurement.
{"conductor": "TiSi2 (C54)", "space_group": "Fddd", "boundary": "(113) twin boundary", "disorientation_deg": 69, "guest": "Al in place of Si", "series": ["The resistance that guests add to the (113) twin boundary of TiSi2 (C54)", "The resistance that Al adds to conductors' grain boundaries"], "method": "Landauer transmission at zero bias between two semi-infinite perfect crystals, from plane-wave PAW DFT in our DFT code, in r²SCAN, PBEsol and LAK (the meta-GGA of Lebeda, Aschebrock and Kümmel), all on one structure. The junction's potential comes from a slab of 128 atoms, with about 15 Å or more of each crystal, k-points that span 38 Å or more, a Gaussian smearing of 0.1 eV and no search for lower electronic states. Each crystal's potential comes from a bulk run of its own. The plane waves fade out smoothly around 360 eV in r²SCAN, 330 eV in PBEsol and 570 eV in LAK. The conductance per area, G, is averaged over the electrons' energies at 300 K, with the atoms at rest, and is summed over 867 inequivalent k-points in r²SCAN, which the program refined. With G₁ and G₂ the perfect crystals' ballistic conductances, the specific resistance is 1/G − (1/G₁ + 1/G₂)/2, a formula that takes the arriving electrons' directions to be randomised. 1 fΩ m² is 10⁻¹⁵ Ω m². Those sizes and methods are of the cell with 2.79 guests per nm². The clean boundary has the same cutoffs, in its own repeat.", "structure_found_by": "The clean boundary is flat, ordered and at 0 K. 7,218 trials on interatomic potentials, ranked by the learned potential PET-MAD, proposed its forms, at the crystal's own composition. r²SCAN relaxed the best in a periodic bicrystal, whose boundaries are about 14 Å apart, and this is the lowest that ended soundly, or the simplest that ties with it. It was then set between two perfect crystals at r²SCAN's lattice, which were held at the offset of that bicrystal's grains, and r²SCAN relaxed the 20 Å between them again, in a slab with about 7 Å or more of each. At 1.4 guests per nm², a learned potential proposed the guest's sites, r²SCAN relaxed 7 of them, and the lowest sound one was taken. Each denser cell starts from that site in a smaller repeat, with no new search, so it needn't be the lowest form at its coverage, and whether it would form wasn't calculated. Every cell was relaxed as a bicrystal with guests at one of its two boundaries, whose grains could part and slide, and then between perfect crystals as the clean one was. The guests are an ordered array, and not a random one. The dilute guest had no moment over 0.1 μB, so no cell has spin.", "tests": "On 15 ordered grain boundaries in 11 conductors, 25 Å of each crystal in the slab changed the resistance by at most 0.5%. Relaxing a region about 10 Å thicker around each of those boundaries changed its resistance by at most 2%. As a second code, SIESTA with TBtrans repeated 200 of our smaller ordered boundaries in PBEsol, on the same structures and by the same formula. Of those, 95 had a guest, and 183 were drawn at random. It gave no result on 2 more. Our DFT code's whole resistance differed from SIESTA's by a median 1.3%, and by at most 20%. In seven null tests, in which the guest was the host's own atom in a shaken supercell, the resistance came within 1.5% of the clean boundary's, and our margin for a real change is twice that. Without the refined run, what the guests add in the main method moved by a median 0.2% of the clean boundary's resistance, and by at most 3%, in 51 cells of 19 cases. A null test at copper's coherent twin was then 3.6% off, so without that run the margin is 7% at a boundary that reflects under a tenth.", "lab_check": "We found no usable measurement of what a known amount of an impurity adds to a boundary's resistance. On elemental metals' clean boundaries this method missed its lab check, as in earlier studies, since real polycrystals resisted up to several times as much.", "the_dilute_site": {"about": "In r²SCAN, PBEsol and RPBE, on r²SCAN's structures, scaled to each method's lattice, at a fixed length and at 0 K. A negative energy favours the boundary over the guest's lowest such site in the bulk. In 20 tests, twice the area moved such an energy by about 0.04 eV on average (3 to 6% of the mean size), and by 0.2 eV at most. The lab check above isn't of these energies.", "sort": "in place of Si", "distance_from_the_boundary's_plane_A": 0.82, "segregation_energy_eV": {"r²SCAN": -0.69, "PBEsol": -0.71, "RPBE": -0.64}}, "by_coverage": [{"guests_per_nm2": 1.4, "guests'_spacing_along_their_rows_and_between_those_A": [8.3, 8.6], "doubts": ["Some of these results are doubtful; see the notes after them."], "results": {"r²SCAN": {"specific_resistance_fOhm_m2": 1.72, "conductance_per_fOhm_m2": 0.2956, "perfect_crystal's_ballistic_conductance_per_fOhm_m2": 0.601, "percent_of_channels_reflected": 50.8, "program's_estimate_of_the_k_sum's_error_in_the_conductance_percent": 0.7}, "PBEsol": {"specific_resistance_fOhm_m2": 1.71, "conductance_per_fOhm_m2": 0.2963, "perfect_crystal's_ballistic_conductance_per_fOhm_m2": 0.6, "percent_of_channels_reflected": 50.6, "program's_estimate_of_the_k_sum's_error_in_the_conductance_percent": 0.7}, "LAK": {"specific_resistance_fOhm_m2": 1.7, "conductance_per_fOhm_m2": 0.2977, "perfect_crystal's_ballistic_conductance_per_fOhm_m2": 0.605, "percent_of_channels_reflected": 50.8, "program's_estimate_of_the_k_sum's_error_in_the_conductance_percent": 0.8}}, "clean_boundary's_specific_resistance_fOhm_m2": {"r²SCAN": 1.67, "PBEsol": 1.66, "LAK": 1.66}, "added_resistance_fOhm_m2": {"r²SCAN": 0.05, "PBEsol": 0.05, "LAK": 0.04}, "added_as_percent_of_the_clean": {"r²SCAN": 3, "PBEsol": 3, "LAK": 3}, "agreement": "The change is within our margin of 3% in some of the methods.", "in_r²SCAN": {"guest's_neighbours_within_1.25_times_its_shortest_bonds_A": {"Si": [2.67, 2.73, 2.79, 2.81, 2.84, 2.87, 2.91, 3.15], "Ti": [2.8, 2.82, 2.88, 2.94, 2.99]}, "widening_over_the_clean_boundary_A": 0.01, "grains'_slide_from_the_start_A": 0.02, "largest_change_in_a_distance_under_3.5_A_from_the_start_A": 0.01, "guest's_Bader_charge_e": 0.94}, "notes_on_the_results": {"doubts": ["In r²SCAN and PBEsol and LAK this cell or the clean one lacks the second, refined self-consistent run, so their difference is less sure."]}}, {"guests_per_nm2": 2.79, "guests'_spacing_along_their_rows_and_between_those_A": [4.8, 7.5], "doubts": ["Some of these results are doubtful; see the notes after them."], "results": {"r²SCAN": {"specific_resistance_fOhm_m2": 1.76, "conductance_per_fOhm_m2": 0.2915, "perfect_crystal's_ballistic_conductance_per_fOhm_m2": 0.6, "percent_of_channels_reflected": 51.4, "program's_estimate_of_the_k_sum's_error_in_the_conductance_percent": 0.7}, "PBEsol": {"specific_resistance_fOhm_m2": 1.74, "conductance_per_fOhm_m2": 0.2933, "perfect_crystal's_ballistic_conductance_per_fOhm_m2": 0.6, "percent_of_channels_reflected": 51.1, "program's_estimate_of_the_k_sum's_error_in_the_conductance_percent": 0.7}, "LAK": {"specific_resistance_fOhm_m2": 1.76, "conductance_per_fOhm_m2": 0.2931, "perfect_crystal's_ballistic_conductance_per_fOhm_m2": 0.604, "percent_of_channels_reflected": 51.5, "program's_estimate_of_the_k_sum's_error_in_the_conductance_percent": 0.7}}, "clean_boundary's_specific_resistance_fOhm_m2": {"r²SCAN": 1.67, "PBEsol": 1.66, "LAK": 1.66}, "added_resistance_fOhm_m2": {"r²SCAN": 0.09, "PBEsol": 0.09, "LAK": 0.1}, "added_as_percent_of_the_clean": {"r²SCAN": 6, "PBEsol": 5, "LAK": 6}, "agreement": "All 3 methods with a value have it raise the resistance, by 5% to 6%.", "in_r²SCAN": {"guest's_neighbours_within_1.25_times_its_shortest_bonds_A": {"Si": [2.64, 2.72, 2.77, 2.85, 2.87, 2.89, 3.03, 3.18], "Ti": [2.78, 2.8, 2.88, 2.89, 2.98]}, "widening_over_the_clean_boundary_A": 0.01, "grains'_slide_from_the_start_A": 0.07, "largest_change_in_a_distance_under_3.5_A_from_the_start_A": 0.08, "guest's_Bader_charge_e": 0.88}, "notes_on_the_results": {"doubts": ["In r²SCAN and PBEsol and LAK this cell or the clean one lacks the second, refined self-consistent run, so their difference is less sure."]}}], "the_boundary": {"about": "In r²SCAN, for the clean boundary in the periodic bicrystal. A bond joins unlike atoms within 3.47 Å. An atom is disturbed if its neighbours lie, as a root mean square, over a tenth of the shortest bond from their places in either grain.", "lattice_constants_A": [4.779, 8.228, 8.521], "energy_J_m2": 1.369, "excess_volume_A3_per_A2": 0.21, "repeat's_area_A2": 35.8, "the_boundary's_plane_is": "no mirror or glide plane", "disturbed_atoms_per_nm2": 33.5, "net_bonds_missing_per_nm2": 5.6, "shortest_distances_A": {"bicrystal": {"Si–Si": 2.27, "Si–Ti": 2.44, "Ti–Ti": 3.12}, "bulk": {"Si–Si": 2.52, "Si–Ti": 2.55, "Ti–Ti": 3.19}}}, "structure_at_2.79_guests_per_nm2": {"guest's_place_among_the_atoms_between_counted_from_0": 27, "repeat_in_the_plane_A": [[4.7576, 0.0, 0.0], [-1.1574, 7.5218, 0.0]], "lower_crystal": {"fills_the_heights_below_A": 4.007, "vectors_A": [[-4.7576, 0.0, 0.0], [1.1574, -7.5218, 0.0], [-2.3574, 3.4055, 2.3408]], "atoms_A": [["Ti", 4.755, 3.461, 8.982], ["Ti", 5.933, 2.965, 6.055], ["Si", 8.268, 1.916, 2.749], ["Si", 5.956, 3.022, 3.51], ["Si", 8.335, 1.816, 5.265], ["Si", 3.532, 4.114, 6.845]]}, "atoms_between_A": [["Ti", 3.555, 4.171, 4.297], ["Si", 1.132, 0.707, 4.501], ["Si", 1.153, 5.32, 5.088], ["Si", 3.576, 1.813, 5.256], ["Si", 3.601, 6.429, 5.847], ["Ti", 1.176, 2.964, 6.051], ["Ti", 2.358, 0.051, 6.635], ["Si", 3.534, 4.114, 6.844], ["Si", -0.048, 1.201, 7.426], ["Si", 1.225, 5.215, 7.611], ["Si", 2.405, 2.312, 8.176], ["Ti", 3.577, 6.369, 8.389], ["Ti", 0.003, 3.451, 8.985], ["Si", 2.33, 0.008, 9.179], ["Si", 2.361, 4.615, 9.794], ["Si", 0.035, 1.08, 9.948], ["Si", 0.05, 5.732, 10.508], ["Ti", 2.353, 2.266, 10.713], ["Ti", 2.394, 6.829, 11.331], ["Si", -0.025, 3.452, 11.541], ["Si", 1.208, 0.469, 12.2], ["Si", 2.531, 4.432, 12.469], ["Si", 3.721, 1.533, 12.617], ["Ti", 0.049, 5.621, 13.013], ["Ti", 1.177, 2.679, 13.738], ["Si", 2.482, 6.621, 13.777], ["Si", 3.465, 1.525, 14.892], ["Al", 1.162, 0.249, 15.081], ["Si", 1.228, 4.837, 15.098], ["Ti", 3.575, 3.961, 15.56], ["Ti", 2.435, 6.766, 16.269], ["Si", 1.17, 2.647, 16.362], ["Si", 0.015, 5.68, 17.017], ["Si", 3.515, 1.595, 17.277], ["Si", 2.368, 4.439, 17.765], ["Ti", 1.157, 0.486, 17.952], ["Ti", 0.016, 3.37, 18.562], ["Si", 2.414, 6.806, 18.782], ["Si", 2.37, 2.217, 19.385], ["Si", -0.037, 5.721, 19.532], ["Si", -0.058, 1.11, 20.11], ["Ti", 2.364, 4.579, 20.318], ["Ti", 1.187, 7.482, 20.905], ["Si", 0.009, 3.42, 21.107], ["Si", 3.592, 6.331, 21.7], ["Si", 2.322, 2.317, 21.881], ["Si", 1.141, 5.222, 22.454], ["Ti", -0.035, 1.168, 22.655], ["Ti", 3.544, 4.079, 23.243], ["Si", 2.367, 0.02, 23.451], ["Si", 1.184, 2.928, 24.041], ["Si", 3.519, 6.437, 24.209]], "upper_crystal": {"fills_the_heights_above_A": 24.503, "vectors_A": [[4.7576, 0.0, 0.0], [-1.1574, 7.5218, 0.0], [2.3574, -3.4055, 2.3408]], "atoms_A": [["Ti", -1.215, 4.078, 23.244], ["Ti", -2.393, 4.574, 20.318], ["Si", -4.728, 5.623, 17.012], ["Si", -2.416, 4.516, 17.773], ["Si", -4.795, 5.723, 19.528], ["Si", 0.008, 3.424, 21.108]]}}, "run_times": ["r²SCAN relaxation between two leads, in our DFT code (88 atoms): 13 s on one H200.", "r²SCAN relaxation of a bicrystal and its third vector, in our DFT code, 2 runs (144 atoms): 85 to 223 s each on 32 vCPUs (AMD EPYC, AMD EPYC 9755).", "r²SCAN relaxation between two leads, in our DFT code, 2 runs (88 to 176 atoms): 153 to 317 s each on 32 vCPUs (AMD EPYC 9755).", "r²SCAN transmission in our DFT code, 2 runs (128 to 256 atoms): 2,066 to 5,674 s each on 32 vCPUs (AMD EPYC 9755).", "PBEsol transmission in our DFT code, 2 runs (128 to 256 atoms): 1,454 to 4,736 s each on 32 vCPUs (AMD EPYC 9755).", "LAK transmission in our DFT code, 2 runs (128 to 256 atoms): 3,132 to 10,814 s each on 32 vCPUs (Intel Xeon).", "r²SCAN relaxation of a bicrystal and its third vector, in our DFT code, 2 runs (72 atoms): 75 to 87 s each on 16 vCPUs (AMD EPYC, Intel Xeon 6975P-C).", "r²SCAN transmission in our DFT code (128 atoms): 100 s on one H100.", "PBEsol transmission in our DFT code (128 atoms): 87 s on one H100.", "LAK transmission in our DFT code (128 atoms): 134 s on one H100."]}